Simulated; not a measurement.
{"formula": "Rb3Pm2ErS6", "space_group": "C2/m", "property": "band gap", "method": {"name": "HSE06, without phonons or spin–orbit coupling", "program": "our DFT code", "known_error": "In our tests on six semiconductors with 4f electrons in the core, HSE06's gap was narrower than the measured one, mostly an edge of absorption, by 0.35 eV on average and by up to 0.6."}, "notes": ["HSE06's band edges were sought on its k-mesh, at points where the ground state's bands lie at or near their edges, and where its own levels pointed to a narrower gap. So a place that symmetry doesn't fix is usually taken from those bands, and is only rough.", "Real 4f levels can lie within the gap, and absorb light below it.", "Coordinates of k are in the reciprocal axes of the conventional cell.", "The remaining notes are on the crystal's structure and ground state.", "Pm and Er are calculated as trivalent, with their 4f electrons held in the core, so those moments and levels are left out. Their PAW files are pslibrary's, regenerated with an added f projector that was set by agreement with VASP."], "structure": {"cell": {"a": 7.115, "b": 12.322, "c": 7.979, "beta": 107.3}, "sites": [["Rb", "2a", 0, 0, 0], ["Rb", "4g", 0, 0.3316, 0], ["Pm", "4h", 0, 0.1666, 0.5], ["Er", "2d", 0, 0.5, 0.5], ["S", "4i", 0.2417, 0, 0.6967], ["S", "8j", 0.2275, 0.338, 0.6963]], "relaxed_in": "r²SCAN+rVV10", "starting_structure": "a calculated one from the Alexandria database"}, "values": {"band_gap_eV": 3.15, "gap_type": "indirect", "valence_top_at": "Γ", "conduction_bottom_at": "zone-boundary point k = (0, 1, 0)", "least_direct_gap_eV": 3.5, "least_direct_gap_at": "near k = (0.5, 0.36, −0.47)"}, "ground_state": {"method": "r²SCAN+rVV10", "program": "our DFT code", "energy_above_hull_meV_per_atom": 4, "band_gap_eV": 2.55, "magnetic_order_without_4f_moments": "none"}, "run_times": {"this_property": ["Our DFT code, HSE06 single point with band energies (12 atoms, 30 k-points, bands at 5 k-points): 3.4 min on 16 vCPUs (Intel Xeon)."]}}